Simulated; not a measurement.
{"material": "amorphous SiO₂/largely crystalline HfO₂ with an oxide layer of 75% Ta and 25% Li", "family": "dipole layers between amorphous silica and largely crystalline hafnia", "design": {"dopant": "Li", "codopant": "Ta", "share": 75}, "added_cations_1e14_per_cm2": {"Li": 1.81, "Ta": 5.44}, "method": "Learned potentials made this structure. NEP89 quenched the two films, and PET-MAD relaxed them, and then, with every mass set to 25 u, melted the middle of the stack at 5000 K, held it at 3200 K for 4.5 ps, cooled it to 1400 K in 9 ps and then to 100 K, and relaxed it. r²SCAN at 500 eV (PAW, Γ point, dipole correction) then relaxed it for up to 12 steps, towards 0.12 eV/Å. Atoms tagged 0 stayed where the potentials put them, and those tagged 2 moved as one body. The undoped stacks' and crystalline oxides' values were calculated beforehand in the DFT code, with the same PAW files. A threshold shift is the vacuum step of a blank, which is the same stack with a layer of HfO₂, less this stack's.", "check_against_measurements": "This method missed its check: for six elements, differences between mean shifts were 0.32 V off, where 0.25 was allowed and predicting no change gives 0.44. That supports a large change's direction, and not its size. The other quantities are unchecked. No measured shift was compared for Li.", "limits": "There is no silicon channel, gate metal or fixed charge, and the layer was put at the interface by hand. The potentials have no explicit long-range electrostatics. PET-MAD's energies favour large dipoles more than r²SCAN's do, so it probably exaggerates differences between layers. The slab's free faces can set its gap. The melt's height is fixed by an assumed volume for each oxide, which the added thickness mostly repeats.", "note": "This is one small glass. Its step scatters from glass to glass by 0.6 to 1.2 V, depending on the layer, so only the mean of many is a prediction. A state's shares are as the DFT code divides it among the atoms, and another division would give other shares.", "zero_of_the_shifts": "The blank only adds HfO₂ to HfO₂, which should shift nothing, yet its vacuum step lies 0.26 ± 0.05 V from that of the stack with no layer, for an unknown cause. So the zero of these shifts is unsure by about that much, and those from the blank were mostly more negative than the measured ones.", "threshold_shift_of_all_cells_V": {"mean": -0.517, "standard_error": 0.08, "cells": 126, "mean_from_the_stack_with_no_layer": -0.257}, "r2SCAN": {"vacuum_step_hafnia_less_silica_eV": -0.656, "slab_gap_eV": 3.79, "highest_filled_state_shares": {"O": 0.95, "Si": 0.0, "Hf": 0.05, "Ta": 0.0, "Li": 0.0}, "lowest_empty_state_shares": {"O": 0.35, "Si": 0.01, "Hf": 0.07, "Ta": 0.58, "Li": 0.0}, "threshold_shift_V": -1.021, "largest_force_left_eV_per_angstrom": 0.096, "dopants": {"Li": {"effective_coordination_number": 3.17, "oxygen_bond_angstrom": 2.02, "share_of_its_oxygens_on_Si": 0.29, "share_of_its_oxygens_on_Hf": 0.86}, "Ta": {"effective_coordination_number": 4.77, "oxygen_bond_angstrom": 1.933, "share_of_its_oxygens_on_Si": 0.19, "share_of_its_oxygens_on_Hf": 0.77}}, "Si_O_Si_bridges": 44, "oxygens_on_one_Si": 8, "O_O_bonds": 0}, "structure_from_the_learned_potentials": {"cell_angstrom": [10.5, 10.5, 29.0], "elements": "O O O O Si O O Si Si Si O O Si O O O O Si Si O O O O O Si Si O Si O O O O O Si Si Si O Si Si Si Si O O O O O O Si O O O O O O O O O O Si Si Si O O Si O O Si O O O Si O O O Hf O O Hf O O O Hf O O Hf O Hf Hf O O O O Hf Hf Hf O O O Hf Hf O O O O O O O Hf Hf Hf Hf O O Hf Hf O O O O Hf O O Hf Hf O Hf O Hf O O O Hf O O O O O O Hf O O O O O O Ta O O Ta O O Li O O O O O O Ta O O Ta O O Li Ta O Ta", "tags": "010010111110011101101110100110101000000001110010011010100001000001101110212112121222212221121112211222222211111112221111121121121212121222221211111111111111111111111111", "positions_angstrom": [[6.782, 2.084, 7.297], [9.511, 8.077, 10.516], [2.41, 1.189, 8.095], [6.141, 0.869, 5.058], [1.466, 6.038, 11.811], [6.708, 7.78, 6.326], [5.034, 7.606, 11.851], [10.394, 1.96, 10.798], [10.137, 4.92, 9.568], [6.321, 8.479, 11.461], [3.586, 3.234, 12.867], [4.824, 8.987, 5.179], [7.979, 6.825, 6.744], [8.486, 4.726, 14.217], [4.734, 6.147, 9.661], [0.844, 5.609, 10.384], [10.348, 5.186, 7.979], [2.373, 0.47, 9.54], [8.429, 7.252, 9.651], [9.706, 1.882, 7.7], [1.336, 1.326, 10.411], [7.349, 8.56, 12.68], [8.716, 5.671, 9.928], [5.014, 4.557, 7.495], [5.224, 0.838, 10.774], [10.426, 5.354, 6.364], [1.465, 5.712, 5.912], [4.27, 2.944, 14.331], [2.064, 9.413, 9.179], [2.702, 5.34, 8.19], [10.115, 3.387, 10.077], [10.083, 3.88, 5.808], [10.223, 1.908, 12.37], [9.359, 0.531, 8.534], [7.016, 2.098, 5.685], [4.957, 0.007, 5.786], [5.346, 5.989, 5.236], [6.513, 0.741, 8.154], [1.21, 9.049, 7.818], [5.143, 7.518, 5.846], [9.977, 2.309, 6.154], [6.98, 7.807, 10.153], [9.931, 9.663, 12.484], [1.975, 1.645, 17.569], [9.336, 6.486, 5.869], [7.905, 10.429, 8.173], [3.727, 0.467, 10.407], [2.366, 6.455, 7.063], [0.948, 1.643, 5.819], [5.993, 10.058, 11.36], [6.071, 1.316, 9.531], [7.331, 5.355, 6.933], [1.131, 7.622, 12.002], [8.602, 1.874, 5.345], [3.984, 3.704, 9.99], [1.222, 7.476, 7.608], [6.362, 3.542, 5.284], [3.753, 7.246, 6.709], [2.174, 0.802, 6.499], [4.571, 6.183, 11.281], [5.979, 4.816, 6.214], [10.334, 9.829, 8.093], [5.356, 10.391, 7.383], [4.13, 4.898, 8.811], [1.809, 9.721, 6.47], [3.063, 5.913, 11.726], [4.535, 3.502, 11.55], [3.577, 0.885, 5.678], [9.312, 0.912, 10.108], [5.391, 4.87, 11.855], [10.11, 8.155, 12.029], [8.545, 7.534, 8.064], [7.648, 5.732, 22.116], [9.044, 7.133, 15.627], [2.396, 6.851, 22.412], [1.587, 9.956, 14.217], [8.985, 9.442, 19.07], [9.398, 1.6, 22.414], [0.356, 8.192, 17.567], [7.646, 8.258, 21.924], [7.868, 2.664, 15.834], [4.146, 4.268, 23.512], [4.138, 3.011, 21.929], [5.896, 8.224, 23.875], [2.396, 1.602, 22.414], [2.866, 9.666, 16.634], [5.898, 6.85, 22.407], [4.145, 9.517, 23.51], [2.399, 5.417, 23.942], [4.206, 0.575, 18.732], [5.416, 4.357, 19.874], [0.643, 8.258, 21.926], [7.704, 0.596, 19.274], [8.853, 8.803, 17.065], [4.201, 2.593, 19.587], [5.899, 5.416, 23.936], [0.644, 3.008, 21.931], [6.054, 1.822, 20.316], [4.105, 4.616, 17.005], [5.897, 1.6, 22.412], [9.397, 2.973, 23.884], [2.394, 8.224, 23.882], [5.896, 0.164, 23.939], [2.397, 0.166, 23.94], [4.146, 0.485, 22.12], [7.646, 3.008, 21.928], [0.501, 2.152, 15.016], [10.325, 5.788, 14.594], [7.23, 3.755, 20.082], [8.622, 3.922, 17.416], [0.753, 1.382, 19.409], [1.158, 10.013, 19.49], [7.578, 2.563, 18.516], [0.646, 9.513, 23.511], [7.647, 9.512, 23.509], [9.397, 0.163, 23.941], [4.613, 2.719, 17.544], [4.366, 6.383, 17.809], [10.114, 9.86, 15.69], [10.399, 0.566, 13.879], [6.468, 9.634, 19.746], [7.647, 0.483, 22.122], [0.597, 8.144, 19.63], [4.061, 6.026, 19.68], [9.396, 8.221, 23.878], [7.529, 7.904, 19.732], [9.434, 7.174, 20.294], [7.648, 4.266, 23.509], [5.841, 6.896, 20.31], [9.396, 5.415, 23.938], [2.42, 1.899, 20.317], [0.647, 4.265, 23.515], [2.309, 7.032, 20.148], [5.895, 2.976, 23.88], [5.907, 2.513, 14.312], [0.647, 0.482, 22.121], [0.649, 5.73, 22.122], [2.395, 2.975, 23.886], [9.398, 6.849, 22.409], [4.138, 8.26, 21.926], [7.569, 7.552, 17.833], [4.146, 5.734, 22.121], [3.167, 4.32, 18.95], [0.88, 5.179, 13.037], [9.358, 1.435, 20.253], [1.073, 3.018, 16.492], [6.785, 4.752, 16.665], [9.364, 7.148, 13.134], [3.81, 0.816, 16.934], [1.252, 7.198, 15.097], [5.404, 0.414, 15.964], [4.629, 9.775, 20.23], [4.653, 4.422, 14.993], [3.357, 2.018, 15.276], [5.41, 2.145, 11.68], [7.367, 9.112, 15.393], [6.44, 6.294, 14.424], [8.258, 0.659, 13.994], [1.32, 8.925, 15.759], [10.231, 4.538, 16.241], [7.934, 0.303, 17.188], [7.196, 0.898, 15.508], [10.297, 2.713, 17.976], [8.405, 4.941, 19.074], [8.211, 0.009, 12.125], [7.716, 7.617, 14.332], [2.301, 4.406, 16.257], [6.805, 4.32, 14.877]]}, "structure_after_r2SCAN": {"cell_angstrom": [10.5, 10.5, 29.0], "elements": "O O O O Si O O Si Si Si O O Si O O O O Si Si O O O O O Si Si O Si O O O O O Si Si Si O Si Si Si Si O O O O O O Si O O O O O O O O O O Si Si Si O O Si O O Si O O O Si O O O Hf O O Hf O O O Hf O O Hf O Hf Hf O O O O Hf Hf Hf O O O Hf Hf O O O O O O O Hf Hf Hf Hf O O Hf Hf O O O O Hf O O Hf Hf O Hf O Hf O O O Hf O O O O O O Hf O O O O O O Ta O O Ta O O Li O O O O O O Ta O O Ta O O Li Ta O Ta", "tags": "010010111110011101101110100110101000000001110010011010100001000001101110212112121222212221121112211222222211111112221111121121121212121222221211111111111111111111111111", "positions_angstrom": [[6.782, 2.084, 7.297], [9.51, 8.23, 10.533], [2.41, 1.189, 8.095], [6.141, 0.869, 5.058], [1.487, 6.236, 11.795], [6.708, 7.78, 6.326], [5.088, 7.662, 11.845], [10.388, 2.039, 10.752], [10.151, 4.999, 9.58], [6.354, 8.573, 11.485], [3.609, 3.45, 12.916], [4.824, 8.987, 5.179], [7.979, 6.825, 6.744], [8.481, 5.242, 14.295], [4.752, 6.178, 9.616], [0.843, 5.701, 10.409], [10.348, 5.186, 7.979], [2.356, 0.478, 9.542], [8.46, 7.349, 9.674], [9.706, 1.882, 7.7], [1.308, 1.347, 10.379], [7.39, 8.743, 12.688], [8.752, 5.773, 9.969], [5.014, 4.557, 7.495], [5.19, 0.9, 10.776], [10.426, 5.354, 6.364], [1.465, 5.712, 5.912], [4.292, 3.308, 14.4], [2.068, 9.418, 9.173], [2.702, 5.34, 8.19], [10.127, 3.453, 10.013], [10.083, 3.88, 5.808], [10.265, 2.127, 12.322], [9.359, 0.531, 8.534], [7.016, 2.098, 5.685], [4.957, 0.007, 5.786], [5.346, 5.989, 5.236], [6.513, 0.741, 8.154], [1.21, 9.049, 7.818], [5.143, 7.518, 5.846], [9.977, 2.309, 6.154], [7.009, 7.896, 10.172], [9.995, 9.923, 12.483], [2.046, 2.122, 17.666], [9.336, 6.486, 5.869], [7.905, 10.429, 8.173], [3.698, 0.509, 10.415], [2.366, 6.455, 7.063], [0.948, 1.643, 5.819], [5.95, 10.126, 11.364], [6.041, 1.342, 9.517], [7.331, 5.355, 6.933], [1.165, 7.832, 11.92], [8.602, 1.874, 5.345], [3.977, 3.745, 10.012], [1.222, 7.476, 7.608], [6.362, 3.542, 5.284], [3.753, 7.246, 6.709], [2.174, 0.802, 6.499], [4.598, 6.266, 11.238], [5.979, 4.816, 6.214], [10.334, 9.829, 8.093], [5.356, 10.391, 7.383], [4.13, 4.898, 8.811], [1.809, 9.721, 6.47], [3.077, 6.055, 11.668], [4.542, 3.59, 11.576], [3.577, 0.885, 5.678], [9.303, 0.974, 10.093], [5.417, 4.957, 11.825], [10.156, 8.406, 12.03], [8.545, 7.534, 8.064], [7.732, 6.387, 22.192], [9.125, 7.524, 15.725], [2.48, 7.506, 22.489], [1.665, 10.311, 14.247], [9.074, 10.001, 19.1], [9.482, 2.255, 22.49], [0.436, 8.695, 17.64], [7.729, 8.913, 22.0], [7.894, 3.097, 15.829], [4.23, 4.922, 23.589], [4.222, 3.666, 22.006], [5.98, 8.879, 23.952], [2.479, 2.257, 22.49], [2.916, 10.144, 16.722], [5.982, 7.505, 22.484], [4.229, 10.172, 23.587], [2.482, 6.072, 24.019], [4.27, 1.11, 18.86], [5.544, 4.955, 19.895], [0.727, 8.913, 22.003], [7.815, 1.153, 19.3], [8.918, 9.266, 17.112], [4.288, 3.165, 19.668], [5.983, 6.071, 24.012], [0.728, 3.663, 22.008], [6.151, 2.426, 20.383], [4.135, 5.12, 17.062], [5.981, 2.255, 22.489], [9.481, 3.628, 23.96], [2.478, 8.879, 23.958], [5.98, 0.819, 24.015], [2.481, 0.821, 24.016], [4.23, 1.14, 22.197], [7.73, 3.663, 22.005], [0.543, 2.465, 15.031], [10.438, 6.205, 14.658], [7.334, 4.289, 20.106], [8.687, 4.377, 17.415], [0.826, 1.956, 19.5], [1.211, 10.592, 19.575], [7.621, 3.07, 18.518], [0.73, 10.168, 23.587], [7.731, 10.167, 23.586], [9.481, 0.818, 24.017], [4.648, 3.231, 17.618], [4.407, 6.911, 17.832], [10.189, 10.235, 15.702], [10.463, 0.875, 13.886], [6.561, 10.239, 19.816], [7.731, 1.138, 22.198], [0.683, 8.718, 19.716], [4.158, 6.615, 19.718], [9.479, 8.876, 23.955], [7.608, 8.506, 19.82], [9.514, 7.769, 20.372], [7.732, 4.921, 23.585], [5.912, 7.516, 20.376], [9.479, 6.07, 24.014], [2.498, 2.502, 20.387], [0.731, 4.92, 23.592], [2.407, 7.641, 20.217], [5.979, 3.63, 23.957], [5.922, 2.894, 14.337], [0.731, 1.136, 22.197], [0.732, 6.385, 22.198], [2.479, 3.63, 23.962], [9.482, 7.504, 22.485], [4.222, 8.915, 22.003], [7.628, 8.076, 17.933], [4.229, 6.389, 22.198], [3.269, 4.888, 19.037], [0.936, 5.489, 13.109], [9.413, 2.047, 20.322], [1.146, 3.392, 16.477], [6.804, 5.168, 16.705], [9.453, 7.484, 13.22], [3.866, 1.283, 17.063], [1.351, 7.594, 15.18], [5.463, 0.878, 16.081], [4.721, 10.344, 20.342], [4.653, 4.804, 15.02], [3.361, 2.442, 15.39], [5.35, 2.195, 11.702], [7.433, 9.478, 15.401], [6.391, 6.703, 14.533], [8.315, 1.013, 14.025], [1.408, 9.334, 15.831], [10.298, 4.895, 16.213], [8.008, 0.768, 17.189], [7.242, 1.331, 15.524], [10.352, 3.133, 17.961], [8.556, 5.404, 19.07], [8.177, 0.135, 12.28], [7.772, 7.927, 14.425], [2.336, 4.839, 16.331], [6.81, 4.74, 14.918]]}, "run_times": ["melt and quench of 2 cells with the learned potential PET-MAD, 64 runs (168 atoms): 2,199 to 11,601 s each on 4 vCPUs (AMD EPYC, Intel Xeon).", "r²SCAN relaxation, 127 runs (168 atoms): 124 to 690 s each on 16 vCPUs (AMD EPYC, Intel Xeon).", "HSE06 single point, 4 runs (168 atoms): 436 to 1,161 s each on 16 vCPUs (AMD EPYC, Intel Xeon)."]}